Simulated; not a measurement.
{"formula": "RuTa3S8", "space_group": "Imm2", "property": "magnetic ground state among collinear orders", "method": {"name": "r²SCAN+rVV10", "program": "dft", "known_error": "On metals with no moment on V to Ni or in an f shell in our tests, it told rightly whether a magnet has a net moment or is an antiferromagnet in 4 of 7, gave moments to 7 of 18 that have no magnetic order, and made weak magnets' moments several times too large. Its competing phases and elements may have used any of our builds. Put on one zero, their energies agreed within 0.13 meV per atom in nine of ten, but about one magnetic run in fifty ended in another state."}, "notes": ["The moments are spins alone, and a site's is that within a sphere whose radius is about 0.4 of its atom's shortest bond.", "A label such as Ta2 counts that element's sites, in the structure's order.", "r²SCAN+rVV10 can give a metal moments that are too large, or that the real one lacks, and can choose the wrong order."], "caution": "Some of these results are doubtful; see the notes after them.", "structure": {"cell": {"a": 3.326, "b": 24.214, "c": 5.633}, "sites": [["Ru", "2a", 0, 0, 0], ["Ta", "2b", 0, 0.5, -0.0073], ["Ta", "4d", 0, 0.2503, 0.0081], ["S", "4d", 0, 0.0639, 0.3253], ["S", "4d", 0, 0.1849, 0.6748], ["S", "4d", 0, 0.3142, 0.6732], ["S", "4d", 0, 0.4397, 0.3386]], "relaxed_in": "r²SCAN+rVV10", "starting_structure": "a calculated one, made by putting other elements into a structure from the Materials Project or the Crystallography Open Database and relaxing it with the learned potential PET-OMat"}, "values": {"magnetic_order": "antiferromagnetic", "kind_of_order_is_decided_in_this_method": true, "net_moment_μB_per_formula_unit": 0.0, "site_moments_μB": {"Ta2": [0.26, -0.26, 0.08, -0.08]}, "with_spin_orbit": {"sizes_of_spin_moments_μB": {"Ta": {"from": 0.0, "to": 0.25}}}, "without_it_on_the_same_k_points": {"sizes_of_spin_moments_μB": {"Ta": {"from": 0.0, "to": 0.26}}}, "list_of_orders": [{"order": "the ground state's order (spins opposed in all of the Ta2–Ta2 pairs at 5.63 Å)", "energy_meV_per_magnetic_atom": -31}, {"order": "parallel spins", "energy_meV_per_magnetic_atom": 0}, {"order": "spins opposed in none of the Ta2–Ta2 pairs at 5.63 Å and all at 12.07 Å", "energy_meV_per_magnetic_atom": 0.2}, {"order": "no moments", "energy_meV_per_magnetic_atom": 16.8}]}, "ground_state": {"method": "r²SCAN+rVV10", "program": "dft", "energy_above_hull_meV_per_atom": 50}, "notes_on_the_results": {"notes": ["The values with spin–orbit coupling rest on a further run, with no atom moved and the spins started along c. All the others leave it out. A first run with the coupling lost most or all of the spin moments, or their order, so the values with it are from a repeat, which used direct minimisation and ended lower in energy.", "By their coarse meshes of k-points, the list's energies can be several meV off.", "Spins are parallel out to 3.33 Å, and opposed in all of the Ta2–Ta2 pairs at 5.63 Å and in all at 6.54 Å. The spins form alternating (011) layers, 5.5 Å apart.", "This is the lowest state found from 16 collinear starts. The list's distances and energies, per magnetic atom, are from rougher runs with fewer k-points, on the structure relaxed from parallel spins. With the two compared states relaxed and with the full k-points, this state lies 31 meV per magnetic atom below parallel spins. The atoms that count as magnetic here are 1/3 of the Ta."]}}